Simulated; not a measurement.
{"material": "amorphous Ta₂O₅", "defect": "interstitial N", "method": "These results are calculated by density functional theory, in the hybrid HSE06 unless a key names another functional. The film is modelled by 6 periodic cells, with no surface, which were chosen from 8 for a low energy and a wide gap. First the learned potential PET-MAD-S 1.6 quenched them from the melt at about 70 K/ps, with springs to keep hot anions from pairing. r²SCAN then aged each by keeping whichever of over 100 local disturbances lowered it, and r²SCAN+rVV10 relaxed it to zero stress. Plain r²SCAN then relaxed its atoms once more. Each site is a random hollow of a cell. The film only relaxes about the defect, and isn't melted or annealed with it, so an impurity that was there during growth may be bonded otherwise. The search can move the defect by a bond or more, and to another place at each charge. Our plane-wave PAW DFT code relaxed each charge at fixed volume and spin, first in r²SCAN (500 eV) from distorted starts and from the neighbouring charges' structures, and then in HSE06 (450 eV) from the best of those, at Γ. Spin–orbit coupling and zero-point motion are left out. Charged cells have Kumagai and Oba's correction, and vertical levels that of Gake et al., both in our own code, with the film's dielectric constants from perturbation theory in r²SCAN, at Γ in one to three of its cells.", "known_error": "In our tests, mostly on vacancies, H and main-group guests in oxides and nitrides, a site's thermodynamic level in HSE06 moved by 0.05 eV in VASP at the same structures (root mean square), by 0.2 in a cell four times as large, and by 0.2 with 60% more starts, which moved a mean of six sites by 0.1. Most hardly moved, and a few by 1 eV or more. Those starts moved HSE06's vertical levels by 0.4 eV, and formation energies in both HSE06 and r²SCAN by 0.2, apart from two sites in Si₃N₄. Where we compared them, HSE06's gaps of such cells lay from about 1.5 eV under measured ones (SiO₂ and AlN) to about 1 over (Nb₂O₅), so whether a level near an edge is in a real film's gap isn't settled.", "check_against_measurements": "In HSE06, eleven vertical levels in amorphous oxides were 0.9 eV from measured absorption, photoemission and detrapping energies (root mean square), which misses our bar of 0.6, though an absorption also has the attraction that these leave out. The error in a change was 1.2 eV, against 2.1 for predicting none. HSE06's thermodynamic levels in two silicate glasses failed against redox potentials in melts: under 80% of pairs were in order, and changes were worse than predicting none. A melt compensates each charge and these cells don't, and the errors follow the defect's charge, by about 1 eV for each unit.", "definitions": "A level is the Fermi level at which two relaxed charges are equal in energy, whatever barrier lies between them. A vertical level keeps the atoms of its first charge, and has no attraction between electron and hole. Each method's edges are its own highest filled and lowest empty levels of the same cell with nothing added. They can be tail states, and they and the film's own traps can lie on the miscoordinated atoms that a fast quench leaves. U is the level at which a charge gains an electron less that at which it loses one. It is given only at sites where every carrier is on or beside the defect, so its mean needn't be the difference of the mean levels. A carrier counts as spread if under about half of it lies in a sphere of 15 atoms' volume. So small a cell can't hold a shallow, hydrogen-like state. A state with no unpaired electron is spin-restricted. Each method has its own state of each charge, which is the lowest that it found, except that one with a spread carrier has to be 0.7 eV lower to count, and one with a carrier trapped elsewhere 0.5 eV. Charges that weren't tried can be lower, as the film itself can trap further carriers. A bond is any contact within 0.45 Å of the covalent radii's sum that no third atom bridges at over 80°. Formation energies have the Fermi level at the method's own valence edge, and exchange atoms with N₂ molecules. They leave out what the glass itself gained, where undoing the defect shows a gain. An atom's spin or share is that in its Voronoi cell.", "charges_tried": ["+1", "0", "−1", "−2", "−3"], "site": "2 of 6", "place_angstrom": [10.65, 9.15, 3.23], "the_host_cells_atoms_by_number_of_bonds_in_r2scan": {"O": {"2": 39, "3": 36}, "Ta": {"5": 3, "6": 19, "7": 7, "8": 1}}, "structure_before_relaxing_made_from_the_r2scan_host": {"lattice_angstrom": [[10.972, 0.326, 0.178], [0.326, 10.692, 0.306], [0.178, 0.302, 11.403]], "positions_angstrom": {"O1": [9.12, 1.11, 5.41], "O2": [6.64, 9.66, 9.04], "O3": [6.94, 6.23, 7.43], "O4": [2.41, 11.3, 6.2], "O5": [-0.69, 6.85, 5.86], "O6": [0.71, 10.57, 8.87], "O7": [4.7, 2.61, 10.35], "O8": [5.0, 7.22, 8.99], "O9": [5.05, 10.96, 4.93], "O10": [4.13, 5.21, 5.41], "O11": [1.78, 2.2, 9.85], "O12": [7.24, 2.14, 0.61], "O13": [6.12, 8.64, 3.87], "O14": [2.3, 6.56, 7.61], "O15": [3.1, 6.68, 10.69], "O16": [1.21, -0.17, 0.06], "O17": [9.2, 5.9, 4.28], "O18": [11.85, 8.94, 10.78], "O19": [10.72, 2.73, 11.84], "O20": [6.11, 3.66, 3.48], "O21": [3.36, 7.73, 4.37], "O22": [10.75, 1.38, 3.61], "O23": [0.74, 7.41, 3.54], "O24": [1.09, 4.45, 0.43], "O25": [10.9, 8.22, 8.24], "O26": [6.83, 5.93, 4.72], "O27": [7.34, 10.65, 6.46], "O28": [9.76, 2.86, 9.66], "O29": [2.49, 4.42, 9.53], "O30": [5.36, 8.13, 11.57], "O31": [5.08, 6.54, 2.51], "O32": [4.83, 9.87, 7.11], "O33": [9.37, 0.71, 1.64], "O34": [8.5, 4.32, 6.14], "O35": [7.92, 8.31, 6.05], "O36": [9.06, 9.84, 4.25], "O37": [0.17, 4.16, 8.31], "O38": [1.68, 2.04, 1.8], "O39": [10.62, 2.53, 6.91], "O40": [9.73, 5.13, 11.0], "O41": [7.64, 4.14, 8.94], "O42": [5.32, 7.67, 6.09], "O43": [-1.21, 10.54, 10.7], "O44": [2.3, 7.06, 1.43], "O45": [9.37, 5.84, 7.84], "O46": [1.03, 5.11, 5.94], "O47": [9.27, 8.24, 10.52], "O48": [0.05, 4.51, 2.79], "O49": [8.17, 2.11, 7.61], "O50": [3.13, 0.96, 8.37], "O51": [4.05, 9.06, 2.14], "O52": [7.53, 6.54, 10.31], "O53": [1.52, 9.93, 2.88], "O54": [2.13, 5.14, 3.78], "O55": [3.35, 3.11, 3.4], "O56": [2.87, 3.1, 7.06], "O57": [10.34, 6.9, 1.13], "O58": [4.72, 1.64, 1.7], "O59": [1.23, 2.74, 4.7], "O60": [5.44, 5.37, 10.97], "O61": [3.26, 9.29, 9.56], "O62": [6.61, 10.23, 1.36], "O63": [3.38, 4.55, 1.39], "O64": [5.05, 10.72, 10.9], "O65": [4.38, 2.5, 5.35], "O66": [4.72, 4.62, 8.47], "O67": [7.19, 1.25, 9.94], "O68": [7.52, 7.62, 1.45], "O69": [7.94, 5.13, 1.75], "O70": [11.21, 10.17, 6.13], "O71": [0.66, 6.06, 9.71], "O72": [6.82, 1.14, 3.43], "O73": [8.72, 3.01, 3.49], "O74": [9.09, 10.19, 8.16], "O75": [5.35, 1.66, 7.69], "Ta76": [2.46, 8.34, 2.86], "Ta77": [4.45, 6.31, 12.17], "Ta78": [7.82, 4.61, 3.48], "Ta79": [5.12, 9.08, 9.89], "Ta80": [0.24, 5.82, 4.24], "Ta81": [0.33, 6.09, 7.58], "Ta82": [2.77, 3.79, 5.21], "Ta83": [5.98, 8.61, 1.94], "Ta84": [0.95, 6.64, -0.04], "Ta85": [8.39, 6.34, 6.15], "Ta86": [1.78, 3.88, 2.24], "Ta87": [0.42, 0.71, 1.55], "Ta88": [5.6, 1.16, 0.05], "Ta89": [11.29, 4.23, 10.46], "Ta90": [8.83, 1.56, -0.27], "Ta91": [9.37, 9.85, 6.15], "Ta92": [8.78, 6.74, 11.74], "Ta93": [8.68, 1.03, 3.46], "Ta94": [0.26, 1.14, 5.36], "Ta95": [10.26, 9.46, 9.58], "Ta96": [5.11, 2.06, 3.51], "Ta97": [3.45, 2.87, 8.94], "Ta98": [7.32, 11.47, 8.37], "Ta99": [3.45, 6.04, 8.92], "Ta100": [6.5, 5.53, 9.11], "Ta101": [6.09, 9.38, 5.7], "Ta102": [3.84, 0.93, 6.44], "Ta103": [4.97, 6.63, 4.59], "Ta104": [2.15, 10.82, 9.91], "Ta105": [9.28, 3.69, 7.79], "N106": [10.65, 9.15, 3.23]}}, "gap_in_hse06_ev": 4.84, "gap_in_r2scan_ev": 3.73, "levels": [{"charges": "+1/0", "above_valence_edge_in_hse06_ev": 2.29, "below_conduction_edge_in_hse06_ev": 2.55, "above_valence_edge_in_r2scan_ev": 1.53}, {"charges": "0/−1", "above_valence_edge_in_hse06_ev": 2.85, "below_conduction_edge_in_hse06_ev": 1.99, "above_valence_edge_in_r2scan_ev": 1.95}, {"charges": "−1/−2", "above_valence_edge_in_hse06_ev": 3.09, "below_conduction_edge_in_hse06_ev": 1.75, "above_valence_edge_in_r2scan_ev": 2.15, "notes_on_hse06": ["Here neither charge is the lowest anywhere in the gap."]}, {"charges": "−2/−3", "above_valence_edge_in_hse06_ev": 2.19, "below_conduction_edge_in_hse06_ev": 2.65, "above_valence_edge_in_r2scan_ev": 1.46}, {"charges": "−1/−3", "above_valence_edge_in_hse06_ev": 2.64, "below_conduction_edge_in_hse06_ev": 2.2, "above_valence_edge_in_r2scan_ev": 1.81}, {"charges": "0/−3", "above_valence_edge_in_hse06_ev": 2.71, "below_conduction_edge_in_hse06_ev": 2.13, "above_valence_edge_in_r2scan_ev": 1.85}], "vertical_levels": [{"from_charge": "0", "to_charge": "+1", "above_valence_edge_in_hse06_ev": 0.44, "below_conduction_edge_in_hse06_ev": 4.41}, {"from_charge": "0", "to_charge": "−1", "above_valence_edge_in_hse06_ev": 4.12, "below_conduction_edge_in_hse06_ev": 0.72}, {"from_charge": "−1", "to_charge": "0", "above_valence_edge_in_hse06_ev": 0.75, "below_conduction_edge_in_hse06_ev": 4.1}, {"from_charge": "−2", "to_charge": "−1", "above_valence_edge_in_hse06_ev": 0.41, "below_conduction_edge_in_hse06_ev": 4.43}, {"from_charge": "−2", "to_charge": "−3", "above_valence_edge_in_hse06_ev": 3.63, "below_conduction_edge_in_hse06_ev": 1.22}, {"from_charge": "−3", "to_charge": "−2", "above_valence_edge_in_hse06_ev": 0.98, "below_conduction_edge_in_hse06_ev": 3.87}], "u_by_charge_in_hse06_ev": {"0": 0.56, "−1": 0.24, "−2": -0.9}, "states_in_hse06": [{"charge": "+1", "unpaired_electrons": 2, "carriers": "on or beside the defect", "lowest_of_the_charges_tried_at_fermi_levels": "below 2.29 eV", "formation_energy_in_hse06_ev": 1.5, "formation_energy_in_r2scan_ev": 2.11, "correction_included_in_hse06_ev": 0.13, "bonds_of_the_added_N": "O at 1.28 Å", "new_bonds_between_anions": ["O57–N106 at 1.28 Å"], "atoms_with_most_spin": [{"atom": "N106", "spin": 1.57}, {"atom": "O57", "spin": 0.26, "from_the_added_atom_angstrom": 1.3, "bonds": "N at 1.28, Ta at 2.17, Ta at 2.25 Å"}], "other_minima": [{"uncorrected_energy_over_this_in_hse06_ev": 0.14, "unpaired_electrons": 2}, {"uncorrected_energy_over_this_in_hse06_ev": 0.5, "unpaired_electrons": 0}], "unpaired_electrons_tried_in_either_method": [0, 2], "starts": {"HSE06": 3, "r²SCAN": 28}, "largest_force_ev_per_angstrom": 0.015, "relaxed_positions_of_atoms_that_moved_over_0.15_angstrom": {"O14": [2.39, 6.52, 7.36], "O18": [11.72, 8.8, 10.81], "O23": [0.77, 7.42, 3.75], "O24": [1.23, 4.31, 0.34], "O28": [9.66, 3.22, 9.84], "O40": [10.36, 5.97, 11.12], "O41": [7.51, 4.14, 8.83], "O43": [-1.12, 10.71, 10.59], "O44": [2.01, 6.98, 1.48], "O47": [9.1, 8.46, 10.58], "O48": [0.12, 4.64, 2.65], "O51": [3.98, 8.89, 2.03], "O57": [10.26, 7.42, 1.43], "O69": [8.08, 5.15, 1.62], "O71": [1.24, 6.24, 9.42], "Ta84": [0.87, 6.49, -0.1], "Ta89": [11.56, 4.01, 10.43], "Ta92": [8.7, 6.9, 11.67], "Ta99": [3.26, 6.09, 8.91], "N106": [10.24, 8.63, 1.84]}}, {"charge": "0", "unpaired_electrons": 1, "carriers": "on or beside the defect", "lowest_of_the_charges_tried_at_fermi_levels": "above 2.29 eV and below 2.71 eV", "formation_energy_in_hse06_ev": 3.79, "formation_energy_in_r2scan_ev": 3.64, "bonds_of_the_added_N": "O at 1.30, Ta at 1.98, Ta at 2.07 Å", "new_bonds_between_anions": ["O53–N106 at 1.30 Å"], "atoms_with_most_spin": [{"atom": "N106", "spin": 0.51}, {"atom": "O53", "spin": 0.38, "from_the_added_atom_angstrom": 1.3, "bonds": "N at 1.30, Ta at 2.10, Ta at 2.79 Å"}], "unpaired_electrons_tried_in_either_method": [1, 3], "starts": {"HSE06": 1, "r²SCAN": 32}, "largest_force_ev_per_angstrom": 0.021, "relaxed_positions_of_atoms_that_moved_over_0.15_angstrom": {"O21": [3.39, 7.59, 4.42], "O53": [1.94, 9.96, 4.02], "Ta87": [0.31, 0.86, 1.47], "N106": [12.52, 10.3, 2.95]}}, {"charge": "−1", "unpaired_electrons": 0, "carriers": "on or beside the defect", "formation_energy_in_hse06_ev": 6.64, "formation_energy_in_r2scan_ev": 5.59, "correction_included_in_hse06_ev": -0.03, "bonds_of_the_added_N": "O at 1.51, Ta at 1.95, Ta at 1.95 Å", "new_bonds_between_anions": ["O44–N106 at 1.51 Å"], "other_minima": [{"uncorrected_energy_over_this_in_hse06_ev": 0.22, "unpaired_electrons": 0}, {"uncorrected_energy_over_this_in_hse06_ev": 0.89, "unpaired_electrons": 2}], "unpaired_electrons_tried_in_either_method": [0, 2], "starts": {"HSE06": 3, "r²SCAN": 29}, "largest_force_ev_per_angstrom": 0.047, "relaxed_positions_of_atoms_that_moved_over_0.15_angstrom": {"O14": [2.36, 6.53, 7.47], "O15": [3.21, 6.62, 10.81], "O18": [11.85, 9.02, 10.59], "O31": [5.23, 6.49, 2.53], "O40": [9.89, 5.27, 10.88], "O44": [2.48, 6.71, 1.67], "O51": [4.18, 9.07, 2.29], "O53": [1.71, 10.17, 2.98], "O60": [5.6, 5.29, 11.03], "O63": [3.51, 4.44, 1.38], "O71": [1.04, 6.23, 9.54], "Ta76": [2.46, 8.49, 2.9], "Ta77": [4.6, 6.22, 12.21], "Ta99": [3.29, 6.02, 8.97], "N106": [12.99, 8.34, 1.24]}}, {"charge": "−2", "unpaired_electrons": 1, "carriers": "on or beside the defect", "formation_energy_in_hse06_ev": 9.73, "formation_energy_in_r2scan_ev": 7.74, "correction_included_in_hse06_ev": 0.02, "bonds_of_the_added_N": "Ta at 2.05, Ta at 2.17, Ta at 2.20 Å", "atoms_with_most_spin": [{"atom": "N106", "spin": 0.76}, {"atom": "O16", "spin": 0.12, "from_the_added_atom_angstrom": 2.3, "bonds": "Ta at 1.90, Ta at 1.95 Å"}], "other_minima": [{"uncorrected_energy_over_this_in_hse06_ev": 0.16, "unpaired_electrons": 1}], "unpaired_electrons_tried_in_either_method": [1], "starts": {"HSE06": 2, "r²SCAN": 20}, "largest_force_ev_per_angstrom": 0.017, "relaxed_positions_of_atoms_that_moved_over_0.15_angstrom": {"O5": [-1.01, 7.29, 5.6], "O6": [0.64, 10.72, 8.74], "O11": [1.7, 2.19, 9.72], "O14": [2.39, 6.47, 7.53], "O15": [3.08, 6.93, 10.88], "O16": [1.51, 0.01, 0.0], "O17": [9.23, 5.78, 4.4], "O18": [12.02, 9.28, 10.52], "O19": [10.73, 2.54, 11.8], "O23": [0.81, 7.53, 3.65], "O24": [1.06, 4.15, 0.48], "O29": [2.43, 4.37, 9.68], "O34": [8.36, 4.37, 6.27], "O35": [7.72, 8.31, 6.1], "O37": [0.08, 4.24, 8.49], "O38": [1.54, 1.99, 1.87], "O44": [2.44, 6.96, 1.67], "O45": [9.46, 5.98, 7.72], "O46": [0.77, 5.31, 6.03], "O47": [9.48, 8.17, 10.41], "O53": [2.02, 10.34, 3.27], "O57": [10.5, 6.92, 1.05], "O66": [4.58, 4.68, 8.61], "O71": [1.1, 6.36, 9.65], "Ta76": [2.46, 8.55, 2.92], "Ta81": [0.42, 6.14, 7.83], "Ta84": [1.08, 7.31, 0.28], "Ta87": [0.49, 0.4, 1.62], "Ta89": [11.31, 4.04, 10.6], "Ta91": [9.42, 9.64, 6.07], "Ta95": [10.31, 9.54, 9.46], "Ta99": [3.21, 6.09, 9.12], "N106": [11.83, 9.29, 1.65]}}, {"charge": "−3", "unpaired_electrons": 0, "lowest_of_the_charges_tried_at_fermi_levels": "above 2.71 eV", "formation_energy_in_hse06_ev": 11.92, "formation_energy_in_r2scan_ev": 9.2, "correction_included_in_hse06_ev": 0.25, "bonds_of_the_added_N": "Ta at 1.89, Ta at 2.06, Ta at 2.10 Å", "unpaired_electrons_tried_in_either_method": [0], "starts": {"HSE06": 1, "r²SCAN": 11}, "largest_force_ev_per_angstrom": 0.029, "relaxed_positions_of_atoms_that_moved_over_0.15_angstrom": {"O6": [0.62, 10.72, 8.74], "O8": [4.82, 7.22, 9.06], "O11": [1.66, 2.24, 9.64], "O14": [2.38, 6.52, 7.45], "O15": [2.96, 6.97, 10.9], "O16": [1.49, 0.12, -0.06], "O18": [11.99, 9.28, 10.57], "O23": [0.84, 7.43, 3.82], "O24": [1.04, 4.16, 0.48], "O25": [10.83, 8.28, 8.1], "O28": [9.6, 2.89, 9.7], "O29": [2.42, 4.4, 9.71], "O40": [9.83, 5.24, 10.94], "O41": [7.49, 4.21, 8.92], "O44": [2.45, 6.95, 1.77], "O47": [9.41, 8.22, 10.43], "O53": [2.06, 10.36, 3.36], "O60": [5.3, 5.46, 10.99], "O66": [4.51, 4.73, 8.6], "O71": [1.03, 6.31, 9.45], "Ta76": [2.43, 8.55, 3.01], "Ta77": [4.32, 6.32, 12.27], "Ta84": [1.03, 7.49, 0.5], "Ta87": [0.54, 0.33, 1.64], "Ta89": [11.31, 4.09, 10.57], "Ta99": [3.09, 6.15, 9.11], "Ta100": [6.34, 5.6, 9.14], "N106": [11.87, 9.32, 1.81]}}]}